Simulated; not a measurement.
{"formula": "ZnAlON", "space_group": "Pmc2_1", "property": "Pockels effect", "method": {"name": "r²SCAN perturbation theory for χ⁽²⁾, the Raman tensors, the Born charges and the vibrations at Γ, in a clamped cell at 0 K and at low optical frequency", "program": "The DFT code, with our own scripts for combining those by Veithen, Gonze and Ghosez's formula", "known_error": "In our tests on ten bulk crystals with gaps over 1.5 eV in r²SCAN, a main entry was typically 16% from the measured one and 0.6 to 1.3 times it, but three or four times off against films of AlN and GaN, and other entries were rougher."}, "notes": ["r is in Voigt's notation, with x, y and z along a, b and c. Symmetry gives the entries that aren't listed, and all change sign in the inverted crystal.", "Each largest value is over all polarisations of the light and directions of the field. The field's sense, which isn't given, is the one that makes r positive, and its parts' signs follow that.", "A field E changes the refractive index n by −n³rE/2.", "r²SCAN can make the gap of an oxide of Zn far too narrow and the electrons' response too large, as in our tests it made ZnO's d₃₃ three times what Zu et al. (arXiv:2304.14532) measured.", "The remaining notes are on the crystal's structure and ground state.", "The gap of an oxide of Zn, Cd, In or tetravalent Sn in r²SCAN is often half the real one."], "values": {"largest_r_pm_per_V": 2.19, "largest_n3r_pm_per_V": 19.6, "largest_n3r_over_the_permittivity_along_the_field_pm_per_V": 2.25, "of_the_largest_r": {"light_polarised": "along c", "field": "along c", "electrons_part_pm_per_V": 0.8, "ions_part_pm_per_V": 1.39, "clamped_permittivity_along_the_field": 8.71, "vibrations_that_give_most": [{"frequency_cm-1": 547, "part_pm_per_V": 0.76, "kinetic_energy": "69% on N and 19% on Al"}, {"frequency_cm-1": 258, "part_pm_per_V": 0.54, "kinetic_energy": "42% on Zn, 36% on Al and 20% on O"}]}, "r_pm_per_V": {"r33": 2.19, "r42": -0.89, "r23": -0.84, "r13": -0.37, "r51": -0.06}, "electrons_parts_pm_per_V": {"r33": 0.8, "r42": -0.29, "r23": -0.3, "r13": -0.01, "r51": -0.01}, "ions_parts_pm_per_V": {"r33": 1.39, "r42": -0.59, "r23": -0.54, "r13": -0.37, "r51": -0.06}, "refractive_indices_for_light_polarised": {"along a": 1.999, "along b": 2.052, "along c": 2.074}}, "structure": {"cell": {"a": 3.146, "b": 5.514, "c": 5.084}, "sites": [["Zn", "2a", 0, 0.1504, 0], ["Al", "2b", 0.5, 0.3352, 0.4872], ["O", "2b", 0.5, 0.3609, 0.8456], ["N", "2a", 0, 0.1899, 0.3849]], "relaxed_in": "r²SCAN", "starting_structure": "a calculated one from the Open Quantum Materials Database"}, "ground_state": {"method": "r²SCAN", "program": "dft", "energy_above_hull_meV_per_atom": 0, "magnetic_order": "none"}, "notes_on_the_results": {"notes": ["The electrons' response keeps r²SCAN's own gap, which is about 2.5 eV on its k-mesh, though a mesh can miss the band edges. The cell is clamped, as above its acoustic resonances, so the part that a piezoelectric strain adds is left out.", "The product n³r is largest for about the same light and field as r.", "The ratio of n³r to the clamped permittivity along the field is largest for about the same light and field as r."]}, "run_times": {"this_property": ["r²SCAN DFPT Raman tensors and χ⁽²⁾ with their ground state (8 atoms, 140 k-points, 270-point k-mesh for the density and further k-points of its own for the field's response): 31 s on 16 vCPUs (AMD EPYC).", "r²SCAN DFPT Γ-point phonons, permittivity and Born charges with their ground state (8 atoms, 168 k-points, further k-points of its own for the field's response): 18 s on 16 vCPUs (AMD EPYC).", "Together these used 13 vCPU-minutes."]}}